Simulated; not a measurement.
{"formula": "K2CeMgTe4", "space_group": "P2/m", "property": "effective masses", "method": {"name": "r²SCAN+rVV10 without spin–orbit coupling or phonons, as the bare bands' conductivity masses, averaged over each edge's carriers at 300 K", "program": "The DFT code and BoltzTraP2 26.3.1"}, "notes": ["A carrier's mass is the harmonic mean over directions.", "The distance to the next band is the least at one k-point, among the states within 0.1 eV of the edge.", "A density-of-states mass gives the effective density of states at 300 K, and can lie under the conductivity mass where a band isn't parabolic.", "Spin–orbit coupling on its heavy atoms can change the masses markedly.", "Values are capped at 50 mₑ. A heavier mass is only rough, and the interpolation's noise can make it far too light.", "Coordinates of k are in the reciprocal axes of the conventional cell.", "The remaining notes are on the crystal's structure and ground state.", "r²SCAN leaves the 4f electron of trivalent Ce at the Fermi level, which can make an insulator a metal. A partly filled 4f shell has several states in r²SCAN, and a calculation can end in one that is up to 0.1 eV per atom above the lowest.", "Without spin–orbit coupling, a narrow gap in r²SCAN+rVV10 of a compound of Sb, Te, Hg or Tl can be too wide as well as too narrow.", "With spin–orbit coupling a gap in r²SCAN+rVV10 is usually too narrow, so it needn't be nearer the real one than the gap without."], "caution": "Some of these results are doubtful; see the notes after them.", "values": {"electron_mass_mₑ": 47, "electron_masses_by_direction_mₑ": {"along b": 16, "at 7° from the normal to the bc plane": "over 50", "at 7° from c": "over 50"}, "electron_density_of_states_mass_mₑ": 35, "effective_density_of_conduction_states_at_300_K_per_cm3": 5.2e+21, "conduction_bottom_at": "zone-boundary point k = (0, 0, 0.5)", "distance_to_the_next_conduction_band_eV": 0.0, "hole_mass_mₑ": 1.9, "hole_masses_by_direction_mₑ": {"at 5° from a": 1.0, "along b": 2.1, "at 5° from the normal to the ab plane": 6.0}, "hole_density_of_states_mass_mₑ": 3.2, "effective_density_of_valence_states_at_300_K_per_cm3": 1.4e+20, "valence_top_at": "near k = (0, 0.07, 0)", "distance_to_the_next_valence_band_eV": 0.04}, "structure": {"cell": {"a": 7.617, "b": 4.482, "c": 8.493, "beta": 108.04}, "sites": [["K", "1a", 0, 0, 0], ["K", "1e", 0.5, 0.5, 0], ["Ce", "1f", 0, 0.5, 0.5], ["Mg", "1g", 0.5, 0, 0.5], ["Te", "2m", 0.2403, 0, 0.7118], ["Te", "2n", 0.2712, 0.5, 0.2988]], "relaxed_in": "r²SCAN+rVV10", "starting_structure": "a calculated one from the Alexandria database"}, "ground_state": {"method": "r²SCAN+rVV10", "program": "dft", "energy_above_hull_meV_per_atom": 64, "magnetic_order": "none"}, "notes_on_the_results": {"notes": ["The conduction band comes within 0.02 eV of its bottom at a point near k = (0, 0.07, 0) too.", "Electrons, whose edge lies at the zone-boundary point k = (0, 0, 0.5): 15.8 mₑ along b, 2300 at 7° from the normal to the bc plane and 3800 at 7° from c, with a harmonic mean of 46.8. Their band comes within 0.02 eV of that edge at a point near k = (0, 0.07, 0), where the gap counts as direct. Their density-of-states mass, with all bands and valleys, is 34.9 mₑ. At the edge's own wavevector, the next band lies 0.14 eV higher. Among the states within 0.1 eV of the edge, that vertical distance falls to zero.", "HSE06 puts the conduction bottom at zone-boundary point k = (0.5, 0.5, 0), so the electrons' masses may differ from these.", "The conduction band may be cerium's 4f, which r²SCAN misplaces.", "The remaining notes are on the crystal's structure and ground state.", "Its Ce comes out tetravalent, with no moment, which is doubtful in a compound without N, O, F or Cl: in our tests Ce was trivalent in all 30 such compounds that had a gap and a measured structure, though most of their formulas ask for that. So the real crystal, if it exists, may have moments on Ce, and then a narrower gap or none, whatever the method's usual error."], "on_the_method": {"known_error": "We have no test on bands as narrow as its electrons', whose masses depend strongly on the functional, and whose real carriers often hop as small polarons."}}, "run_times": {"this_property": ["r²SCAN+rVV10 single point with band energies, 6 runs (8 atoms, 96 k-points): from 12 s (bands at 93 k-points) to 37 s (bands at 320 k-points) on 16 vCPUs (Intel Xeon), summing to 2.1 min.", "r²SCAN+rVV10 single point with band energies (8 atoms, 96 k-points, bands at 1 k-point): 18 s on 4 vCPUs (Intel Xeon).", "BoltzTraP2, band interpolation and Boltzmann transport (8 atoms, 12 bands, 666 irreducible k-points): 28 s on 4 vCPUs (AMD EPYC).", "Together these used 37 vCPU-minutes."]}}